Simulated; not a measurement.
{"formula": "Zn3Fe2(SeO3)6", "space_group": "P2_1/c", "property": "band gap", "method": {"name": "HSE06, without phonons or spin–orbit coupling", "program": "dft", "known_error": "In our tests on 44 magnetic insulators of 3d metals, HSE06 missed the measured gap, mostly an edge of absorption, by 0.7 eV on average, and was usually too wide."}, "notes": ["Excitations within a partly filled d shell can absorb light far below this gap.", "Coordinates of k are in the reciprocal axes of the conventional cell.", "The remaining notes are on the crystal's structure and ground state.", "r²SCAN+U can choose the wrong magnetic order, or give one to a crystal that really has none."], "structure": {"cell": {"a": 12.532, "b": 8.355, "c": 7.694, "beta": 96.36}, "sites": [["Zn", "2a", 0, 0, 0], ["Zn", "4e", 0.1216, 0.1011, 0.3826], ["Fe", "4e", 0.3282, 0.504, 0.1387], ["Se", "4e", 0.1048, 0.6805, 0.1827], ["Se", "4e", 0.2784, 0.0985, 0.0569], ["Se", "4e", 0.4543, 0.6986, 0.8631], ["O", "4e", 0.0007, 0.7396, 0.5449], ["O", "4e", 0.0257, 0.5274, 0.2409], ["O", "4e", 0.1634, 0.0422, 0.1414], ["O", "4e", 0.1759, 0.5885, 0.0318], ["O", "4e", 0.2516, 0.0191, 0.8556], ["O", "4e", 0.2509, 0.2006, 0.5138], ["O", "4e", 0.3669, 0.7308, 0.1951], ["O", "4e", 0.3864, 0.5307, 0.9131], ["O", "4e", 0.4507, 0.1135, 0.7532]], "relaxed_in": "r²SCAN+U (U = 2.5 eV on Fe)", "starting_structure": "a measured one from the Crystallography Open Database"}, "values": {"band_gap_eV": 3.57, "gap_type": "indirect", "valence_top_at": "Γ", "conduction_bottom_at": "zone-boundary point k = (0.5, 0, −0.5)", "least_direct_gap_eV": 3.6, "least_direct_gap_at": "Γ", "sizes_of_the_largest_moments_within_atomic_spheres_μB": {"Fe": 4.02, "O": 0.12}}, "ground_state": {"method": "r²SCAN+U", "program": "dft", "energy_above_hull_meV_per_atom": 0, "band_gap_eV": 2.62, "magnetic_order": "antiferromagnetic"}, "run_times": {"this_property": ["HSE06 single point with band energies (58 atoms, 8 k-points, bands at 4 k-points, spin-polarised): 1.9 min on 32 vCPUs (AMD EPYC)."]}}